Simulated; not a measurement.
{"formula": "Bi2ScCrO6", "space_group": "P2_1/c", "property": "infrared spectrum", "method": {"name": "r²SCAN+U (U = 1 eV on Cr), from the harmonic vibrations at Γ and the Born charges, with those charges from Berry phases, and with the electronic permittivity in HSE06", "program": "dft", "known_error": "In our tests of r²SCAN on 200 measured infrared and Raman lines of 41 crystals, half of the frequencies were within 1.6% and nine in ten within 7%, soft ones worst, but no intensity was compared with a measurement; none of those tests was on a magnet."}, "notes": ["In our tests HSE06's electronic permittivity was 5% below the measured one in MnO, and 7 to 25% below PBEsol+U's in four oxides.", "By symmetry, the optical modes are 12Ag + 12Bg, seen in Raman spectra alone; and 17Au + 16Bu, seen in infrared spectra alone.", "Only a few kinds of bond are examined in naming a mode's motion, so it may also stretch others.", "The lines are at their harmonic, transverse frequencies. Stability away from Γ wasn't calculated. Intensities are areas, averaged over directions and for a mole of the formula as it's written. A relative one has the largest as 100, and is null where symmetry forbids the line. Brackets give the direction of the field that is absorbed. Only the main shares of the kinetic energy are given.", "The values leave out spin–orbit coupling.", "The remaining notes are on the crystal's structure and ground state.", "In our tests on oxides, the gap in r²SCAN with a U missed measured ones by 0.5 eV on average, and was about as often too wide as too narrow.", "With spin–orbit coupling a gap in r²SCAN+U is usually too narrow, so it needn't be nearer the real one than the gap without.", "r²SCAN+U can choose the wrong magnetic order, or give one to a crystal that really has none."], "caution": "Some of these results are doubtful; see the notes after them.", "values": {"infrared_active_lines": 33, "strongest_line_cm-1": 382, "its_intensity_km_per_mol": 1289, "total_intensity_km_per_mol": 12047, "highest_polar_longitudinal_frequency_cm-1": 640, "lines": [{"frequency_cm-1": 59, "symmetry": "Ag", "relative_intensity": null, "raman_active": true, "kinetic_energy": "Bi 90%"}, {"frequency_cm-1": 62, "symmetry": "Bu (⊥ b)", "relative_intensity": 87, "raman_active": false, "kinetic_energy": "O 50%, Bi 35%"}, {"frequency_cm-1": 62, "symmetry": "Au (∥ b)", "relative_intensity": 0, "raman_active": false, "kinetic_energy": "Bi 99%"}, {"frequency_cm-1": 74, "symmetry": "Bg", "relative_intensity": null, "raman_active": true, "kinetic_energy": "Bi 98%"}, {"frequency_cm-1": 74, "symmetry": "Ag", "relative_intensity": null, "raman_active": true, "kinetic_energy": "Bi 100%"}, {"frequency_cm-1": 82, "symmetry": "Bu (⊥ b)", "relative_intensity": 13, "raman_active": false, "kinetic_energy": "Bi 80%"}, {"frequency_cm-1": 86, "symmetry": "Au (∥ b)", "relative_intensity": 2, "raman_active": false, "kinetic_energy": "Bi 87%"}, {"frequency_cm-1": 101, "symmetry": "Ag", "relative_intensity": null, "raman_active": true, "kinetic_energy": "Bi 92%"}, {"frequency_cm-1": 107, "symmetry": "Bg", "relative_intensity": null, "raman_active": true, "kinetic_energy": "Bi 98%"}, {"frequency_cm-1": 116, "symmetry": "Bu (⊥ b)", "relative_intensity": 95, "raman_active": false, "kinetic_energy": "O 55%, Bi 27%"}, {"frequency_cm-1": 117, "symmetry": "Au (∥ b)", "relative_intensity": 86, "raman_active": false, "kinetic_energy": "O 46%, Bi 30%, Cr 15%"}, {"frequency_cm-1": 128, "symmetry": "Bg", "relative_intensity": null, "raman_active": true, "kinetic_energy": "Bi 93%"}, {"frequency_cm-1": 150, "symmetry": "Au (∥ b)", "relative_intensity": 0, "raman_active": false, "kinetic_energy": "O 58%, Cr 24%, Sc 17%"}, {"frequency_cm-1": 181, "symmetry": "Bu (⊥ b)", "relative_intensity": 2, "raman_active": false, "kinetic_energy": "Cr 39%, O 37%, Sc 20%"}, {"frequency_cm-1": 205, "symmetry": "Bg", "relative_intensity": null, "raman_active": true, "kinetic_energy": "O 98%"}, {"frequency_cm-1": 224, "symmetry": "Ag", "relative_intensity": null, "raman_active": true, "kinetic_energy": "O 94%"}, {"frequency_cm-1": 229, "symmetry": "Bu (⊥ b)", "relative_intensity": 4, "raman_active": false, "kinetic_energy": "O 75%, Sc 25%"}, {"frequency_cm-1": 230, "symmetry": "Au (∥ b)", "relative_intensity": 0, "raman_active": false, "kinetic_energy": "Cr 45%, Sc 39%, O 15%"}, {"frequency_cm-1": 238, "symmetry": "Au (∥ b)", "relative_intensity": 5, "raman_active": false, "kinetic_energy": "O 62%, Sc 24%"}, {"frequency_cm-1": 244, "symmetry": "Bg", "relative_intensity": null, "raman_active": true, "kinetic_energy": "O 100%"}, {"frequency_cm-1": 260, "symmetry": "Au (∥ b)", "relative_intensity": 2, "raman_active": false, "kinetic_energy": "O 75%"}, {"frequency_cm-1": 261, "symmetry": "Ag", "relative_intensity": null, "raman_active": true, "kinetic_energy": "O 91%"}, {"frequency_cm-1": 272, "symmetry": "Bu (⊥ b)", "relative_intensity": 45, "raman_active": false, "kinetic_energy": "O 47%, Sc 41%"}, {"frequency_cm-1": 283, "symmetry": "Ag", "relative_intensity": null, "raman_active": true, "kinetic_energy": "O 98%"}, {"frequency_cm-1": 284, "symmetry": "Au (∥ b)", "relative_intensity": 65, "raman_active": false, "kinetic_energy": "O 47%, Sc 47%"}, {"frequency_cm-1": 293, "symmetry": "Bu (⊥ b)", "relative_intensity": 65, "raman_active": false, "kinetic_energy": "Sc 51%, O 35%"}, {"frequency_cm-1": 303, "symmetry": "Au (∥ b)", "relative_intensity": 29, "raman_active": false, "kinetic_energy": "Sc 50%, O 36%"}, {"frequency_cm-1": 305, "symmetry": "Bg", "relative_intensity": null, "raman_active": true, "kinetic_energy": "O 98%"}, {"frequency_cm-1": 323, "symmetry": "Bu (⊥ b)", "relative_intensity": 25, "raman_active": false, "kinetic_energy": "Sc 45%, O 31%, Cr 23%"}, {"frequency_cm-1": 324, "symmetry": "Au (∥ b)", "relative_intensity": 16, "raman_active": false, "kinetic_energy": "O 65%, Sc 25%"}, {"frequency_cm-1": 326, "symmetry": "Bu (⊥ b)", "relative_intensity": 20, "raman_active": false, "kinetic_energy": "O 43%, Sc 40%"}, {"frequency_cm-1": 328, "symmetry": "Ag", "relative_intensity": null, "raman_active": true, "kinetic_energy": "O 99%"}, {"frequency_cm-1": 344, "symmetry": "Au (∥ b)", "relative_intensity": 0, "raman_active": false, "kinetic_energy": "O 65%, Cr 19%"}, {"frequency_cm-1": 346, "symmetry": "Bg", "relative_intensity": null, "raman_active": true, "kinetic_energy": "O 98%"}, {"frequency_cm-1": 352, "symmetry": "Au (∥ b)", "relative_intensity": 15, "raman_active": false, "kinetic_energy": "Cr 64%, Sc 19%, O 16%"}, {"frequency_cm-1": 356, "symmetry": "Bu (⊥ b)", "relative_intensity": 4, "raman_active": false, "kinetic_energy": "Cr 55%, Sc 27%"}, {"frequency_cm-1": 367, "symmetry": "Bg", "relative_intensity": null, "raman_active": true, "kinetic_energy": "O 98%"}, {"frequency_cm-1": 377, "symmetry": "Bu (⊥ b)", "relative_intensity": 57, "raman_active": false, "kinetic_energy": "O 62%, Cr 37%"}, {"frequency_cm-1": 382, "symmetry": "Bu (⊥ b)", "relative_intensity": 100, "raman_active": false, "kinetic_energy": "O 48%, Cr 47%"}, {"frequency_cm-1": 383, "symmetry": "Ag", "relative_intensity": null, "raman_active": true, "kinetic_energy": "O 100%"}, {"frequency_cm-1": 393, "symmetry": "Au (∥ b)", "relative_intensity": 5, "raman_active": false, "kinetic_energy": "O 58%, Cr 32%"}, {"frequency_cm-1": 395, "symmetry": "Ag", "relative_intensity": null, "raman_active": true, "kinetic_energy": "O 100%"}, {"frequency_cm-1": 438, "symmetry": "Bu (⊥ b)", "relative_intensity": 7, "raman_active": false, "kinetic_energy": "O 93%"}, {"frequency_cm-1": 456, "symmetry": "Au (∥ b)", "relative_intensity": 16, "raman_active": false, "kinetic_energy": "O 87%", "motion": "stretches Sc–O and Cr–O"}, {"frequency_cm-1": 457, "symmetry": "Bu (⊥ b)", "relative_intensity": 5, "raman_active": false, "kinetic_energy": "O 88%", "motion": "stretches Cr–O and Sc–O"}, {"frequency_cm-1": 463, "symmetry": "Au (∥ b)", "relative_intensity": 63, "raman_active": false, "kinetic_energy": "O 88%", "motion": "stretches Cr–O and Sc–O"}, {"frequency_cm-1": 479, "symmetry": "Bg", "relative_intensity": null, "raman_active": true, "kinetic_energy": "O 100%"}, {"frequency_cm-1": 483, "symmetry": "Au (∥ b)", "relative_intensity": 0, "raman_active": false, "kinetic_energy": "O 90%", "motion": "stretches Cr–O and Sc–O"}, {"frequency_cm-1": 489, "symmetry": "Bu (⊥ b)", "relative_intensity": 61, "raman_active": false, "kinetic_energy": "O 89%", "motion": "stretches Cr–O and Sc–O"}, {"frequency_cm-1": 491, "symmetry": "Bg", "relative_intensity": null, "raman_active": true, "kinetic_energy": "O 100%", "motion": "stretches Cr–O"}, {"frequency_cm-1": 492, "symmetry": "Ag", "relative_intensity": null, "raman_active": true, "kinetic_energy": "O 100%", "motion": "stretches Cr–O and Sc–O"}, {"frequency_cm-1": 498, "symmetry": "Bu (⊥ b)", "relative_intensity": 29, "raman_active": false, "kinetic_energy": "O 94%"}, {"frequency_cm-1": 499, "symmetry": "Ag", "relative_intensity": null, "raman_active": true, "kinetic_energy": "O 100%", "motion": "stretches Cr–O and Sc–O"}, {"frequency_cm-1": 516, "symmetry": "Au (∥ b)", "relative_intensity": 10, "raman_active": false, "kinetic_energy": "O 71%, Cr 22%"}, {"frequency_cm-1": 603, "symmetry": "Bg", "relative_intensity": null, "raman_active": true, "kinetic_energy": "O 99%", "motion": "stretches Cr–O and Sc–O"}, {"frequency_cm-1": 623, "symmetry": "Bg", "relative_intensity": null, "raman_active": true, "kinetic_energy": "O 100%", "motion": "stretches Sc–O and Cr–O"}, {"frequency_cm-1": 646, "symmetry": "Ag", "relative_intensity": null, "raman_active": true, "kinetic_energy": "O 100%", "motion": "stretches Cr–O and Sc–O"}]}, "structure": {"cell": {"a": 5.471, "b": 5.72, "c": 9.595, "beta": 124.7}, "sites": [["Bi", "4e", 0.2582, 0.0453, 0.7492], ["Sc", "2a", 0, 0, 0], ["Cr", "2d", 0.5, 0, 0.5], ["O", "4e", 0.1552, 0.0291, 0.2568], ["O", "4e", 0.2451, 0.6906, 0.0476], ["O", "4e", 0.364, 0.2029, 0.0489]], "relaxed_in": "r²SCAN+U (U = 1 eV on Cr)", "starting_structure": "a calculated one from the Alexandria database"}, "ground_state": {"method": "r²SCAN+U", "program": "dft", "energy_above_hull_meV_per_atom": 34, "magnetic_order": "antiferromagnetic"}, "notes_on_the_results": {"notes": ["The second strongest line, at 116 cm⁻¹, is 95% as strong as the strongest, so a small error could make them change places.", "The Born charges, as means over directions and each element's atoms, are 5.01 for Bi, 4.19 for Sc, 3.31 for Cr and −2.92 for O. A line's dipole needn't follow from the mean Born charges, since their principal values run from −3.52 to −1.98 for O."]}, "run_times": {"this_property": ["r²SCAN+U finite-difference Γ-point phonons with their ground state (20 atoms, 75 k-points, spin-polarised): 20 min on 16 vCPUs (Intel Xeon).", "r²SCAN+U single point with Berry-phase polarisation, 31 runs (20 atoms, 120 k-points, spin-polarised): 18 s to 2.3 min each on 16 vCPUs (Intel Xeon), summing to 23 min.", "HSE06 single point (20 atoms, 24 k-points, spin-polarised): 41 s on 16 vCPUs (Intel Xeon).", "HSE06 DFPT permittivity and Born charges with their ground state (20 atoms, 24 k-points, further k-points of its own for the field's response, spin-polarised): 7.6 min on 32 vCPUs (Intel Xeon).", "Together these used 16 vCPU-hours."]}}